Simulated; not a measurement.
{"formula": "Bi2NiO6", "space_group": "P4_2/mnm", "property": "a calculation that gave no result", "of": {"calculation": "a core-hole calculation", "settings": {"element": "O", "functional": "hse06"}}, "method": {"name": "a core-hole calculation in HSE06, for the crystal as relaxed in r²SCAN+U (U = 2.4 eV on Ni)", "program": "dft"}, "notes": ["The remaining notes are on the crystal's structure and ground state.", "In our tests on oxides of divalent Mn or Ni, the gap in r²SCAN with a U was mostly too narrow, by up to 1.8 eV.", "r²SCAN+U can choose the wrong magnetic order, or give one to a crystal that really has none."], "caution": "The crystal's structure or ground state is in some doubt; see the notes after the results.", "structure": {"cell": {"a": 4.83, "c": 9.727}, "sites": [["Bi", "4e", 0, 0, 0.3329], ["Ni", "2a", 0, 0, 0], ["O", "4f", 0.3012, 0.3012, 0], ["O", "8j", 0.309, 0.309, 0.3366]], "relaxed_in": "r²SCAN+U (U = 2.4 eV on Ni)", "starting_structure": "a calculated one from the Materials Project"}, "ground_state": {"method": "r²SCAN+U", "program": "dft", "energy_above_hull_meV_per_atom": 13, "magnetic_order": "antiferromagnetic"}, "notes_on_the_results": {"notes": ["The supercell needed more memory than a run is given here.", "The remaining notes are on the crystal's structure and ground state.", "The ground state's band edges weren't searched for again with spin–orbit coupling, so its gap with that may be too wide."]}, "run_times": {"this_calculation": ["HSE06 single point (36 atoms, 54 k-points, spin-polarised): 31 min on 16 vCPUs (AMD EPYC).", "PBEsol+U DFPT permittivity and Born charges with their ground state (36 atoms, 72 k-points, 360-point k-mesh for the field's response in a reduced basis, spin-polarised): 15 min on 32 vCPUs (AMD EPYC).", "HSE06 ΔSCF core-level binding energy from a ground state and a core-hole run (72 atoms, 3×3×3 k-mesh, spin-polarised): 4.9 h on 32 vCPUs (Intel Xeon).", "HSE06 ΔSCF core-level binding energy from a ground state and a core-hole run, out of memory (72 atoms, 3×3×3 k-mesh, spin-polarised): 21 s on 32 vCPUs (AMD EPYC).", "Together these used 174 vCPU-hours."]}}